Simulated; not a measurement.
{"formula": "Ba6Rh2PtAg", "space_group": "R3", "property": "plasma frequency and Fermi velocity", "method": {"name": "r²SCAN", "program": "The DFT code and BoltzTraP2 26.3.1", "known_error": "In our tests on 28 metals, its plasma frequencies missed the measured ones by 13% in the median and were mostly too high, most of all in the magnets Fe and FeSn, at 1.7 and 2.6 times the measured."}, "notes": ["BoltzTraP2 interpolated the bands from 825 irreducible k-points. The sums over the Fermi surface are at 300 K, without spin–orbit coupling. The plasma frequency is Drude's, unscreened. All electrons are taken to have one mean free path λ, which isn't calculated. Correlations that make electrons heavier are left out."], "values": {"plasma_frequency_eV": 2.2, "rms_fermi_velocity_1e5_m_per_s": 3.22, "resistivity_times_mean_free_path_1e-16_ohm_m2": 34.0, "lowest_plasma_frequency_eV": 1.95, "highest_plasma_frequency_eV": 2.63, "resistivity_times_mean_free_path_along_best_axis_1e-16_ohm_m2": 24.5, "resistivity_times_mean_free_path_along_worst_axis_1e-16_ohm_m2": 42.2}, "structure": {"cell": {"a": 7.907, "c": 21.727}, "sites": [["Ba", "9b", -0.0015, 0.3509, 0], ["Ba", "9b", 0.0555, 0.7103, 0.8283], ["Rh", "3a", 0, 0, 0.2591], ["Rh", "3a", 0, 0, 0.7548], ["Pt", "3a", 0, 0, 0.0679], ["Ag", "3a", 0, 0, 0.561]], "relaxed_in": "r²SCAN", "starting_structure": "a calculated one from the Alexandria database"}, "ground_state": {"method": "r²SCAN", "program": "dft", "energy_above_hull_meV_per_atom": 77, "magnetic_order": "none"}, "notes_on_the_results": {"notes": ["The plasma frequency is 1.95 eV in the ab plane and 2.63 along c, with a root mean square of 2.20. On their own k-mesh, these sums have 0.70 states per eV and atom at the Fermi level.", "The resistivity times λ is 42.2 × 10⁻¹⁶ Ω m² in the ab plane and 24.5 along c, with a harmonic mean of 34.0."]}, "run_times": {"this_property": ["r²SCAN single point with band energies, 7 runs (10 atoms, 5×5×5 k-mesh): from 18 s (bands at 40 k-points) to 2.3 min (bands at 825 k-points) on 16 vCPUs (Intel Xeon), summing to 7.8 min.", "BoltzTraP2, band interpolation and Boltzmann transport, 4 runs (10 atoms): from 2 s (4 bands, 40 irreducible k-points) to 4 s (5 bands, 825 irreducible k-points) on 4 vCPUs (AMD EPYC), summing to 10 s.", "Together these used 2.1 vCPU-hours."]}}